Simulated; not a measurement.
{"formula": "Tl4Sc3US8", "space_group": "R-3m", "property": "altermagnetism and spin splitting", "method": {"name": "r²SCAN", "program": "dft", "known_error": "Its classing of a given order agreed with a second analysis for all 137 antiferromagnets in our tests, so it is as sure as the calculated order and structure."}, "notes": ["These values belong to the calculated collinear order, which may well not be the real one, and another order would have others.", "The values leave out spin–orbit coupling.", "The remaining notes are on the crystal's structure and ground state.", "A partly filled 5f shell has several states in r²SCAN, and a calculation can end in one that is up to 0.1 eV per atom above the lowest, with another gap and another ranking of the magnetic orders.", "The moments on uranium are the spins alone, without the orbital moment, which opposes the spin and is usually as large or larger. The real moments on uranium, and their order, may be quite different, or they may vanish.", "r²SCAN puts the filled 5f levels of uranium too high and the empty ones too low, which can close a gap.", "r²SCAN can give a metal moments that are too large, or that the real one lacks, and can choose the wrong order."], "caution": "The crystal's structure or ground state is in some doubt; see the notes after the results.", "values": {"is_altermagnet": false, "largest_spin_moment_within_a_sphere_μB": 2.31}, "structure": {"cell": {"a": 7.74, "c": 22.554}, "sites": [["Tl", "3a", 0, 0, 0], ["Tl", "9e", 0.5, 0, 0], ["Sc", "9d", 0.5, 0, 0.5], ["U", "3b", 0, 0, 0.5], ["S", "6c", 0, 0, 0.2287], ["S", "18h", 0.1592, 0.8408, 0.1026]], "relaxed_in": "r²SCAN", "starting_structure": "a calculated one from the Alexandria database"}, "ground_state": {"method": "r²SCAN", "program": "dft", "energy_above_hull_meV_per_atom": 26, "magnetic_order": "antiferromagnetic", "kind_of_order_is_decided_in_this_method": false}, "notes_on_the_results": {"notes": ["In the calculated order, spins are parallel out to 7.74 Å, and opposed in all of the U–U pairs at 8.75 Å and in all at 11.68 Å. The real crystal's pattern can be another.", "It isn't an altermagnet, since a translation takes one spin's atoms to the other's, which makes the two spins' bands the same at every k-point. None of the orders that were searched is one.", "The remaining notes are on the crystal's structure and ground state.", "The magnetic order is undecided, since the lowest states are too close to rank with confidence.", "The ground state's bands, in r²SCAN, touch or overlap only slightly, and that functional can close a real gap.", "Spin–orbit coupling takes the ground state's density of states at the Fermi level from 0.09 to 0.26 per eV per atom."]}}